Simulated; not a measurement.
{"material": "Ag(001) on Zr-ended CaZrO₃(010) (orthorhombic perovskite structure)", "family": "metal films on oxides and halides", "design": {"metal": "Ag(001)", "substrate": "CaZrO3(010):Zr"}, "interface": "Ag(001) on Zr-ended CaZrO₃(010) (orthorhombic perovskite structure)", "metal_structure": "fcc", "model": "A clean film on a clean face, at 0 K. It is strained to a common cell with at least six of its atoms to a layer, and never to a smaller one or a multiple of that, even where the two lattices match, so it usually meets the face at many different sites. The work of adhesion is the work to part them, or twice the metal's surface energy if that is less. The contact angle follows from it by the Young–Dupré equation.", "method": "r²SCAN+rVV10 with PAW at 450 eV, in the DFT code. The learned potential PET-MAD searched for the face's reconstruction and the film's placing, and DFT relaxed the lowest that it found, with the ceramic's lower half held and the film's outer layers rigid. There is no dipole correction. Each material's crystal and surface energy, and an insulator's band edges, were calculated once beforehand, and aren't among this design's timed runs.", "check_against_measurements": {"summary": "The work of adhesion was compared with published wetting, mostly read at second hand (Harding 1970, Ogino 1973, Li 1992, Gladkikh 2015, and others). Nearly all is of liquid drops, whose works were divided by 0.78, the median ratio of the liquids' measured tensions to the calculated surface energies. On 46 pairs, changes were 0.73 J/m² off, against 0.84 for predicting none, but changes of substrate alone were no better than predicting none, and Fe, Co and Ni on silica came out about 1 J/m² too low. So the least change is supported only for a change of metal. A single contact angle, fitted to all pairs, does better, at 0.60. Pairs that reacted in the laboratory were left out, though some are allowed here, such as Ti on MgO. The angle was not scored, and the height and the barrier are unchecked. Three pairs that were found later, on Y₂O₃ and BaTiO₃, were missed by 0.4 to 0.6 J/m², and leave those figures nearly as they are. Only 16 of the listed crystals were compared, so the rest are unchecked, as are films of Sb, Bi and compounds.", "properties": {"work of adhesion": {"bar": "missed, with an error in a change of 0.73 J/m² where at most 0.45 was allowed, and 73% of signs right where 80% were needed", "least_change_taken_as_resolved": "0.8 J/m²"}}, "failed": {"a work of adhesion's change between two substrates": "an error in a change of 0.68 J/m², against a bar of 0.45 and 0.60 for predicting no change"}}, "warnings": ["This face's ending names its highest atoms, or an ionic crystal's highest cation, which needn't make up its whole outer plane."], "work_of_adhesion_J_per_m2": 0.9, "work_to_part_J_per_m2": 0.9, "work_to_part_before_sides_relax_J_per_m2": 1.0, "work_to_part_by_PET_MAD_J_per_m2": 0.54, "given_back_as_sides_relax_J_per_m2": {"film": 0.04, "ceramic": 0.07}, "contact_angle_degrees": 108, "metal_surface_energy_J_per_m2": 1.29, "ceramic_surface_energy_mean_of_both_faces_J_per_m2": 1.48, "first_layer_above_highest_ceramic_atom_angstrom": 2.21, "first_layer_to_nearest_ceramic_atom": {"Ag–Ca": {"least_angstrom": 4.42, "mean_angstrom": 4.85, "film_atoms": 15, "film_atoms_near_the_least": 4, "near_means_within_angstrom": 0.35}, "Ag–O": {"least_angstrom": 2.37, "mean_angstrom": 2.84, "film_atoms": 15, "film_atoms_near_the_least": 7, "near_means_within_angstrom": 0.35}, "Ag–Zr": {"least_angstrom": 2.99, "mean_angstrom": 3.2, "film_atoms": 15, "film_atoms_near_the_least": 12, "near_means_within_angstrom": 0.35}}, "in_the_top_angstrom_of_a_cell_of_the_bare_face": "4 O and 2 Zr", "area_angstrom2": 128.1, "film_principal_strains": [0.0644, -0.0338], "angle_as_laid_between_film_shortest_in_plane_bond_and_face_shortest_repeat_degrees": 14.5, "k_mesh": [3, 3, 1], "electron_barrier_with_HSE06_edges_eV": 2.18, "ceramic_HSE06_gap_on_its_mesh_eV": 5.66, "barrier_range_over_the_middle_atoms_eV": 0.1, "barrier_definition": "The bulk's HSE06 conduction edge, lined up on the electrostatic potential at the slab's middle atoms, less the slab's r²SCAN+rVV10 Fermi level. The range is the span of those atoms' line-ups. That span is between single sites of a thin, relaxed slab, and isn't the mean's error. In 173 test designs the innermost atoms alone moved the mean by at most about 0.25 eV.", "bulk_HSE06_and_r2SCAN_edges_seconds_on_16_CPUs": 69, "crystals": ["CaZrO₃ is indexed in Pnma, with a = 5.755 Å, b = 7.991 Å, c = 5.565 Å, as DFT relaxed it. It started from the Crystallography Open Database's entry 1532747, which PET-MAD relaxed first."], "structure_relaxed_by_PET_MAD": {"cell_angstrom": [[0.0, 11.511, 0.0], [-11.13, -5.755, 0.0], [0.0, 0.0, 33.833]], "elements": ["Ca", "Ca", "Ca", "Ca", "Ca", "Ca", "Ca", "Ca", "O", "O", "O", "O", "O", "O", "O", "O", "O", "O", "O", "O", "O", "O", "O", "O", "Zr", "Zr", "Zr", "Zr", "Zr", "Zr", "Zr", "Zr", "O", "O", "O", "O", "O", "O", "O", "O", "Ca", "Ca", "Ca", "Ca", "Ca", "Ca", "Ca", "Ca", "O", "O", "O", "O", "O", "O", "O", "O", "O", "O", "O", "O", "O", "O", "O", "O", "Zr", "Zr", "Zr", "Zr", "Zr", "Zr", "Zr", "Zr", "O", "O", "O", "O", "O", "O", "O", "O", "Ca", "Ca", "Ca", "Ca", "Ca", "Ca", "Ca", "Ca", "O", "O", "O", "O", "O", "O", "O", "O", "O", "O", "O", "O", "O", "O", "O", "O", "Zr", "Zr", "Zr", "Zr", "Zr", "Zr", "Zr", "Zr", "O", "O", "O", "O", "O", "O", "O", "O", "Ca", "Ca", "Ca", "Ca", "Ca", "Ca", "Ca", "Ca", "O", "O", "O", "O", "O", "O", "O", "O", "O", "O", "O", "O", "O", "O", "O", "O", "Zr", "Zr", "Zr", "Zr", "Zr", "Zr", "Zr", "Zr", "O", "O", "O", "O", "O", "O", "O", "O", "Ag", "Ag", "Ag", "Ag", "Ag", "Ag", "Ag", "Ag", "Ag", "Ag", "Ag", "Ag", "Ag", "Ag", "Ag", "Ag", "Ag", "Ag", "Ag", "Ag", "Ag", "Ag", "Ag", "Ag", "Ag", "Ag", "Ag", "Ag", "Ag", "Ag", "Ag", "Ag", "Ag", "Ag", "Ag", "Ag", "Ag", "Ag", "Ag", "Ag", "Ag", "Ag", "Ag", "Ag", "Ag", "Ag", "Ag", "Ag", "Ag", "Ag", "Ag", "Ag", "Ag", "Ag", "Ag", "Ag", "Ag", "Ag", "Ag", "Ag"], "positions_angstrom": [[-2.648, 0.357, 5.663], [-2.648, 6.112, 5.663], [-8.213, 6.112, 5.663], [-8.213, 0.357, 5.663], [-5.7, 3.235, 5.663], [-5.7, -2.521, 5.663], [-0.135, 3.235, 5.663], [-0.135, 8.99, 5.663], [-2.242, 2.582, 5.5], [-2.242, 8.337, 5.5], [-7.806, -3.173, 5.5], [-7.806, 2.582, 5.5], [-0.542, 5.46, 5.5], [-0.542, 11.215, 5.5], [-6.106, -0.296, 5.5], [-6.106, 5.46, 5.5], [-3.823, 4.65, 7.01], [-3.823, -1.105, 7.01], [-9.388, -1.105, 7.01], [-9.388, 4.65, 7.01], [-4.525, 1.773, 7.01], [-4.525, 7.528, 7.01], [-10.09, -3.982, 7.01], [-10.09, 1.773, 7.01], [-2.801, 2.894, 7.43], [-2.801, 8.65, 7.43], [-8.366, -2.861, 7.43], [-8.366, 2.894, 7.43], [-5.546, 0.017, 7.43], [-5.546, 5.772, 7.43], [-11.111, -5.738, 7.43], [-11.111, 0.017, 7.43], [-1.744, 1.076, 7.862], [-1.744, 6.832, 7.862], [-7.308, 6.832, 7.862], [-7.308, 1.076, 7.862], [-1.04, 3.954, 7.862], [-1.04, 9.709, 7.862], [-6.604, -1.801, 7.862], [-6.604, 3.954, 7.862], [-2.714, 5.451, 9.476], [-2.714, -0.304, 9.476], [-8.279, -0.304, 9.476], [-8.279, 5.451, 9.476], [-0.068, 2.574, 9.476], [-0.068, 8.329, 9.476], [-5.633, 8.329, 9.476], [-5.633, 2.574, 9.476], [-3.382, 3.121, 9.471], [-3.382, 8.876, 9.471], [-8.947, -2.634, 9.471], [-8.947, 3.121, 9.471], [-4.966, 0.243, 9.471], [-4.966, 5.999, 9.471], [-10.53, 5.999, 9.471], [-10.53, 0.243, 9.471], [-1.097, 4.028, 11.0], [-1.097, 9.783, 11.0], [-6.661, -1.727, 11.0], [-6.661, 4.028, 11.0], [-1.686, 1.15, 11.0], [-1.686, 6.906, 11.0], [-7.251, 6.906, 11.0], [-7.251, 1.15, 11.0], [-5.561, -0.002, 11.458], [-5.561, 5.753, 11.458], [-11.126, 5.753, 11.458], [-11.126, -0.002, 11.458], [-2.786, 2.876, 11.458], [-2.786, 8.631, 11.458], [-8.351, -2.88, 11.458], [-8.351, 2.876, 11.458], [-4.469, 1.729, 11.929], [-4.469, 7.484, 11.929], [-10.034, -4.026, 11.929], [-10.034, 1.729, 11.929], [-3.878, 4.607, 11.929], [-3.878, -1.148, 11.929], [-9.443, -1.148, 11.929], [-9.443, 4.607, 11.929], [-2.864, 0.294, 13.474], [-2.868, 6.051, 13.477], [-8.43, 6.049, 13.474], [-8.43, 0.297, 13.48], [-5.48, 3.176, 13.476], [-5.482, -2.583, 13.474], [-11.048, -2.586, 13.478], [-11.045, 3.174, 13.476], [-2.174, 2.63, 13.48], [-2.172, 8.388, 13.48], [-7.74, -3.125, 13.484], [-7.737, 2.638, 13.476], [-0.611, 5.507, 13.477], [-0.609, -0.243, 13.484], [-6.176, -0.248, 13.477], [-6.17, 5.514, 13.484], [-3.894, 4.585, 15.018], [-3.9, -1.174, 15.002], [-9.457, -1.172, 15.014], [-9.466, 4.584, 14.996], [-4.448, 1.707, 15.004], [-4.447, 7.461, 15.002], [-10.014, -4.053, 15.013], [-10.014, 1.707, 15.011], [-2.768, 2.884, 15.464], [-2.771, 8.642, 15.461], [-8.339, -2.874, 15.467], [-8.333, 2.893, 15.458], [-5.577, 0.011, 15.456], [-5.573, 5.768, 15.468], [-0.01, 0.003, 15.469], [-0.015, 5.76, 15.457], [-1.678, 1.154, 15.959], [-1.679, 6.911, 15.952], [-7.241, 6.914, 15.962], [-7.252, 1.154, 15.93], [-1.094, 4.024, 15.941], [-1.102, 9.788, 15.955], [-6.674, -1.716, 15.959], [-6.661, 4.036, 15.951], [-2.675, 5.482, 17.568], [-2.68, -0.256, 17.569], [-8.24, -0.275, 17.528], [-8.227, 5.508, 17.586], [-0.122, 2.605, 17.568], [-0.103, 8.354, 17.557], [-5.686, 8.382, 17.572], [-5.663, 2.629, 17.568], [-3.372, 3.098, 17.502], [-3.396, 8.869, 17.494], [-8.954, -2.667, 17.512], [-8.953, 3.137, 17.482], [-4.963, 0.233, 17.483], [-4.959, 6.0, 17.502], [-10.529, 5.979, 17.513], [-10.523, 0.203, 17.483], [-1.192, 4.155, 18.979], [-1.188, 9.912, 18.976], [-6.785, -1.566, 18.982], [-6.742, 4.186, 18.999], [-1.598, 1.282, 19.008], [-1.597, 7.046, 18.977], [-7.134, 7.062, 19.001], [-7.168, 1.291, 18.933], [-5.522, 0.0, 19.412], [-5.475, 5.758, 19.448], [-11.066, 5.715, 19.449], [-11.064, -0.024, 19.417], [-2.852, 2.862, 19.454], [-2.843, 8.626, 19.42], [-8.421, -2.896, 19.457], [-8.413, 2.85, 19.407], [-4.559, 1.829, 19.783], [-4.485, 7.556, 19.855], [-10.041, -4.024, 19.855], [-10.048, 1.754, 19.752], [-3.798, 4.703, 19.792], [-3.863, -1.069, 19.793], [-9.459, -1.152, 19.874], [-9.418, 4.629, 19.848], [-5.284, 13.665, 22.1], [-4.434, 10.944, 22.225], [-3.891, 8.21, 22.263], [-3.002, 17.08, 22.048], [-8.209, 12.973, 22.255], [-7.386, 10.286, 22.204], [-6.823, 7.545, 22.23], [-6.167, 16.344, 22.307], [-11.309, 12.261, 22.352], [-10.506, 9.608, 22.177], [-9.738, 6.908, 22.2], [-9.081, 4.164, 22.204], [-2.252, 14.452, 22.404], [-12.67, 6.076, 22.25], [-12.108, 3.38, 22.218], [-4.211, 15.42, 24.206], [-3.472, 12.73, 24.251], [-2.706, 10.053, 24.266], [-2.055, 7.36, 24.237], [-7.174, 14.654, 24.256], [-6.34, 11.995, 24.208], [-5.655, 9.285, 24.251], [-4.954, 6.564, 24.247], [-10.113, 13.95, 24.242], [-9.352, 11.246, 24.23], [-8.626, 8.575, 24.222], [-7.967, 5.854, 24.251], [-12.339, 10.477, 24.271], [-11.514, 7.797, 24.268], [-10.865, 5.103, 24.23], [-5.302, 13.715, 26.296], [-4.56, 11.03, 26.296], [-3.818, 8.344, 26.296], [-3.076, 17.168, 26.296], [-8.269, 12.948, 26.296], [-7.528, 10.262, 26.296], [-6.786, 7.576, 26.296], [-6.044, 16.401, 26.296], [-11.237, 12.181, 26.296], [-10.495, 9.495, 26.296], [-9.753, 6.809, 26.296], [-9.011, 4.123, 26.296], [-2.334, 14.483, 26.296], [-12.721, 6.042, 26.296], [-11.979, 3.356, 26.296], [-4.189, 15.442, 28.333], [-3.447, 12.756, 28.333], [-2.705, 10.07, 28.333], [-1.963, 7.384, 28.333], [-7.156, 14.675, 28.333], [-6.414, 11.989, 28.333], [-5.672, 9.303, 28.333], [-4.931, 6.617, 28.333], [-10.124, 13.907, 28.333], [-9.382, 11.221, 28.333], [-8.64, 8.536, 28.333], [-7.898, 5.85, 28.333], [-12.35, 10.454, 28.333], [-11.608, 7.768, 28.333], [-10.866, 5.082, 28.333]]}, "structure_relaxed_by_DFT": {"cell_angstrom": [[0.0, 11.511, 0.0], [-11.13, -5.755, 0.0], [0.0, 0.0, 33.833]], "elements": ["Ca", "Ca", "Ca", "Ca", "Ca", "Ca", "Ca", "Ca", "O", "O", "O", "O", "O", "O", "O", "O", "O", "O", "O", "O", "O", "O", "O", "O", "Zr", "Zr", "Zr", "Zr", "Zr", "Zr", "Zr", "Zr", "O", "O", "O", "O", "O", "O", "O", "O", "Ca", "Ca", "Ca", "Ca", "Ca", "Ca", "Ca", "Ca", "O", "O", "O", "O", "O", "O", "O", "O", "O", "O", "O", "O", "O", "O", "O", "O", "Zr", "Zr", "Zr", "Zr", "Zr", "Zr", "Zr", "Zr", "O", "O", "O", "O", "O", "O", "O", "O", "Ca", "Ca", "Ca", "Ca", "Ca", "Ca", "Ca", "Ca", "O", "O", "O", "O", "O", "O", "O", "O", "O", "O", "O", "O", "O", "O", "O", "O", "Zr", "Zr", "Zr", "Zr", "Zr", "Zr", "Zr", "Zr", "O", "O", "O", "O", "O", "O", "O", "O", "Ca", "Ca", "Ca", "Ca", "Ca", "Ca", "Ca", "Ca", "O", "O", "O", "O", "O", "O", "O", "O", "O", "O", "O", "O", "O", "O", "O", "O", "Zr", "Zr", "Zr", "Zr", "Zr", "Zr", "Zr", "Zr", "O", "O", "O", "O", "O", "O", "O", "O", "Ag", "Ag", "Ag", "Ag", "Ag", "Ag", "Ag", "Ag", "Ag", "Ag", "Ag", "Ag", "Ag", "Ag", "Ag", "Ag", "Ag", "Ag", "Ag", "Ag", "Ag", "Ag", "Ag", "Ag", "Ag", "Ag", "Ag", "Ag", "Ag", "Ag", "Ag", "Ag", "Ag", "Ag", "Ag", "Ag", "Ag", "Ag", "Ag", "Ag", "Ag", "Ag", "Ag", "Ag", "Ag", "Ag", "Ag", "Ag", "Ag", "Ag", "Ag", "Ag", "Ag", "Ag", "Ag", "Ag", "Ag", "Ag", "Ag", "Ag"], "positions_angstrom": [[-2.648, 0.357, 5.663], [-2.648, 6.112, 5.663], [-8.213, 6.112, 5.663], [-8.213, 0.357, 5.663], [-5.7, 3.235, 5.663], [-5.7, -2.521, 5.663], [-0.135, 3.235, 5.663], [-0.135, 8.99, 5.663], [-2.242, 2.582, 5.5], [-2.242, 8.337, 5.5], [-7.806, -3.173, 5.5], [-7.806, 2.582, 5.5], [-0.542, 5.46, 5.5], [-0.542, 11.215, 5.5], [-6.106, -0.296, 5.5], [-6.106, 5.46, 5.5], [-3.823, 4.65, 7.01], [-3.823, -1.105, 7.01], [-9.388, -1.105, 7.01], [-9.388, 4.65, 7.01], [-4.525, 1.773, 7.01], [-4.525, 7.528, 7.01], [-10.09, -3.982, 7.01], [-10.09, 1.773, 7.01], [-2.801, 2.894, 7.43], [-2.801, 8.65, 7.43], [-8.366, -2.861, 7.43], [-8.366, 2.894, 7.43], [-5.546, 0.017, 7.43], [-5.546, 5.772, 7.43], [-11.111, -5.738, 7.43], [-11.111, 0.017, 7.43], [-1.744, 1.076, 7.862], [-1.744, 6.832, 7.862], [-7.308, 6.832, 7.862], [-7.308, 1.076, 7.862], [-1.04, 3.954, 7.862], [-1.04, 9.709, 7.862], [-6.604, -1.801, 7.862], [-6.604, 3.954, 7.862], [-2.714, 5.451, 9.476], [-2.714, -0.304, 9.476], [-8.279, -0.304, 9.476], [-8.279, 5.451, 9.476], [-0.068, 2.574, 9.476], [-0.068, 8.329, 9.476], [-5.633, 8.329, 9.476], [-5.633, 2.574, 9.476], [-3.382, 3.121, 9.471], [-3.382, 8.876, 9.471], [-8.947, -2.634, 9.471], [-8.947, 3.121, 9.471], [-4.966, 0.243, 9.471], [-4.966, 5.999, 9.471], [-10.53, 5.999, 9.471], [-10.53, 0.243, 9.471], [-1.097, 4.028, 11.0], [-1.097, 9.783, 11.0], [-6.661, -1.727, 11.0], [-6.661, 4.028, 11.0], [-1.686, 1.15, 11.0], [-1.686, 6.906, 11.0], [-7.251, 6.906, 11.0], [-7.251, 1.15, 11.0], [-5.561, -0.002, 11.458], [-5.561, 5.753, 11.458], [-11.126, 5.753, 11.458], [-11.126, -0.002, 11.458], [-2.786, 2.876, 11.458], [-2.786, 8.631, 11.458], [-8.351, -2.88, 11.458], [-8.351, 2.876, 11.458], [-4.469, 1.729, 11.929], [-4.469, 7.484, 11.929], [-10.034, -4.026, 11.929], [-10.034, 1.729, 11.929], [-3.878, 4.607, 11.929], [-3.878, -1.148, 11.929], [-9.443, -1.148, 11.929], [-9.443, 4.607, 11.929], [-2.867, 0.301, 13.466], [-2.872, 6.056, 13.471], [-8.435, 6.055, 13.464], [-8.432, 0.305, 13.474], [-5.477, 3.184, 13.471], [-5.478, -2.58, 13.466], [-11.043, -2.58, 13.474], [-11.042, 3.18, 13.469], [-2.169, 2.637, 13.467], [-2.168, 8.391, 13.468], [-7.738, -3.122, 13.475], [-7.733, 2.644, 13.463], [-0.612, 5.512, 13.467], [-0.613, -0.236, 13.47], [-6.18, -0.248, 13.463], [-6.175, 5.522, 13.472], [-3.9, 4.587, 14.999], [-3.902, -1.174, 14.978], [-9.456, -1.168, 14.998], [-9.471, 4.585, 14.969], [-4.443, 1.706, 14.98], [-4.443, 7.461, 14.982], [-10.013, -4.049, 15.0], [-10.012, 1.709, 14.994], [-2.77, 2.888, 15.447], [-2.773, 8.644, 15.446], [-8.338, -2.873, 15.455], [-8.336, 2.901, 15.442], [-5.572, 0.014, 15.437], [-5.574, 5.773, 15.456], [-0.009, 0.004, 15.454], [-0.012, 5.762, 15.444], [-1.678, 1.157, 15.944], [-1.676, 6.913, 15.94], [-7.241, 6.919, 15.961], [-7.247, 1.16, 15.907], [-1.094, 4.026, 15.923], [-1.102, 9.787, 15.938], [-6.675, -1.711, 15.95], [-6.664, 4.041, 15.934], [-2.672, 5.482, 17.547], [-2.674, -0.258, 17.547], [-8.227, -0.276, 17.485], [-8.222, 5.507, 17.587], [-0.122, 2.596, 17.544], [-0.103, 8.347, 17.534], [-5.69, 8.382, 17.567], [-5.671, 2.628, 17.541], [-3.388, 3.106, 17.47], [-3.406, 8.871, 17.464], [-8.961, -2.655, 17.49], [-8.962, 3.134, 17.453], [-4.952, 0.233, 17.453], [-4.954, 6.003, 17.481], [-10.526, 5.973, 17.482], [-10.505, 0.2, 17.461], [-1.192, 4.148, 18.94], [-1.187, 9.904, 18.956], [-6.796, -1.56, 18.973], [-6.737, 4.18, 18.981], [-1.603, 1.277, 18.995], [-1.593, 7.041, 18.957], [-7.133, 7.062, 19.01], [-7.172, 1.285, 18.901], [-5.524, 0.007, 19.37], [-5.472, 5.754, 19.42], [-11.069, 5.713, 19.411], [-11.066, -0.031, 19.381], [-2.856, 2.865, 19.405], [-2.835, 8.63, 19.377], [-8.423, -2.889, 19.425], [-8.413, 2.843, 19.369], [-4.571, 1.844, 19.757], [-4.481, 7.563, 19.845], [-10.044, -4.025, 19.816], [-10.041, 1.742, 19.763], [-3.78, 4.717, 19.797], [-3.869, -1.07, 19.784], [-9.486, -1.174, 19.929], [-9.414, 4.633, 19.815], [-5.295, 13.667, 22.001], [-4.449, 10.936, 22.123], [-3.906, 8.196, 22.149], [-2.992, 17.064, 21.955], [-8.242, 12.949, 22.163], [-7.421, 10.265, 22.1], [-6.822, 7.529, 22.13], [-6.134, 16.345, 22.241], [-11.284, 12.262, 22.267], [-10.524, 9.597, 22.066], [-9.752, 6.887, 22.093], [-9.041, 4.156, 22.111], [-2.242, 14.446, 22.33], [-12.687, 6.058, 22.172], [-12.091, 3.374, 22.129], [-4.203, 15.41, 24.093], [-3.487, 12.722, 24.123], [-2.719, 10.036, 24.132], [-2.058, 7.355, 24.095], [-7.173, 14.637, 24.118], [-6.349, 11.975, 24.063], [-5.667, 9.275, 24.12], [-4.939, 6.559, 24.122], [-10.105, 13.94, 24.13], [-9.359, 11.229, 24.119], [-8.635, 8.562, 24.072], [-7.96, 5.851, 24.134], [-12.329, 10.473, 24.139], [-11.51, 7.784, 24.146], [-10.856, 5.091, 24.087], [-5.302, 13.706, 26.117], [-4.56, 11.02, 26.117], [-3.818, 8.334, 26.117], [-3.076, 17.159, 26.117], [-8.27, 12.938, 26.117], [-7.528, 10.253, 26.117], [-6.786, 7.567, 26.117], [-6.044, 16.392, 26.117], [-11.237, 12.171, 26.117], [-10.495, 9.485, 26.117], [-9.754, 6.8, 26.117], [-9.012, 4.114, 26.117], [-2.334, 14.473, 26.117], [-12.721, 6.032, 26.117], [-11.979, 3.346, 26.117], [-4.189, 15.432, 28.155], [-3.447, 12.747, 28.155], [-2.705, 10.061, 28.155], [-1.963, 7.375, 28.155], [-7.157, 14.665, 28.155], [-6.415, 11.979, 28.155], [-5.673, 9.294, 28.155], [-4.931, 6.608, 28.155], [-10.124, 13.898, 28.155], [-9.382, 11.212, 28.155], [-8.64, 8.526, 28.155], [-7.898, 5.84, 28.155], [-12.35, 10.445, 28.155], [-11.608, 7.759, 28.155], [-10.866, 5.073, 28.155]]}, "run_times": ["search of a film's placings with PET-MAD (220 atoms): 102 s on 16 vCPUs (AMD EPYC).", "r²SCAN+rVV10 relaxation of a slab (220 atoms): 1,184 s on 60 vCPUs (AMD EPYC).", "r²SCAN+rVV10 relaxation of a slab, 4 runs (60 to 160 atoms): 187 to 738 s each on 16 vCPUs (AMD EPYC, Intel Xeon).", "r²SCAN+rVV10 levels of a slab (220 atoms): 245 s on 60 vCPUs (AMD EPYC)."]}